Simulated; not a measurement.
{"formula": "AlPO4", "space_group": "P6_3mc", "property": "Pockels effect", "method": {"name": "r²SCAN perturbation theory for χ⁽²⁾, the Raman tensors, the Born charges and the vibrations at Γ, in a clamped cell at 0 K and at low optical frequency", "program": "The DFT code, with our own scripts for combining those by Veithen, Gonze and Ghosez's formula", "known_error": "In our tests of χ⁽²⁾, from which the electrons' part follows, on 17 crystals with gaps over 1.5 eV in r²SCAN, a main entry was typically 15% from the one measured with infrared light and at worst 3 times it, in NaNO₂, and small entries were far rougher."}, "notes": ["The electrons' response keeps r²SCAN's own gap, which is about 6.0 eV on its k-mesh, though a mesh can miss the band edges. The electrons' part of r doesn't rest on the vibrations, and is given for its own best directions.", "The remaining notes are on the crystal's structure and ground state.", "The gap in r²SCAN is typically 20 to 30% too narrow, by our tests."], "caution": "The crystal's structure or ground state is in some doubt; see the notes after the results.", "values": {"largest_r_pm_per_V": null, "largest_n3r_pm_per_V": null, "largest_n3r_over_the_permittivity_along_the_field_pm_per_V": null, "largest_electrons_part_pm_per_V": 0.23, "refractive_indices_for_light_polarised": {"across c": 1.396, "along c": 1.398}}, "measured": ["Measured on AlPO4 (P3121): refractive index 1.5034 (at 2000 nm, in the basal plane, minimum deviation in a prism).", "Measured on AlPO4 (P3121): refractive index 1.532 (at 589 nm, along c).", "Measured on AlPO4 (phase not stated): refractive index 1.5369 (single crystal, at 400 nm, in the basal plane, 298 K).", "Measured on AlPO4 (phase not stated): refractive index 1.5174 (single crystal, at 1600 nm, along c, 298 K).", "Measured on AlPO4 (phase not stated): refractive index 1.5006 (single crystal, at 2600 nm, along c)."], "structure": {"cell": {"a": 5.299, "c": 8.641}, "sites": [["Al", "2b", "1/3", "2/3", 0], ["P", "2b", "1/3", "2/3", 0.3753], ["O", "2b", "1/3", "2/3", 0.1996], ["O", "6c", 0.4893, 0.5107, 0.4339]], "relaxed_in": "r²SCAN", "starting_structure": "a calculated one from the Materials Project"}, "ground_state": {"method": "r²SCAN", "program": "dft", "energy_above_hull_meV_per_atom": 25, "magnetic_order": "none"}, "notes_on_the_results": {"notes": ["No r is given. A vibration at Γ is imaginary, at 84i cm⁻¹, so in r²SCAN the crystal would distort, unless zero-point motion or heat holds it. The ions' response is given only at a minimum. That vibration's kinetic energy is 100% O. Moving the atoms along the vibration at 84i cm⁻¹ would lower the space group to P31c.", "The remaining notes are on the crystal's structure and ground state.", "The crystal lies 25 meV per atom above another structure of this formula, a measured one (COD 9010367) in space group P3_121."]}, "run_times": {"this_property": ["r²SCAN DFPT Raman tensors and χ⁽²⁾ with their ground state (12 atoms, 18 k-points, 48-point k-mesh for the density and further k-points of its own for the field's response): 50 s on 16 vCPUs (Intel Xeon).", "r²SCAN DFPT Γ-point phonons, permittivity and Born charges with their ground state (12 atoms, 75 k-points, further k-points of its own for the field's response): 19 s on 16 vCPUs (Intel Xeon).", "Together these used 18 vCPU-minutes."]}}